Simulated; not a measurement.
{"material": "amorphous Si₅₃Ba₃₈Y₉ oxide", "family": "silicate glasses and oxynitrides", "design": {"base": "Si", "second": "Y", "second_percent": 9, "third": "Ba", "third_percent": 38, "fourth": null, "fourth_percent": 0, "nitrogen": 0}, "nominal_atomic_percent": {"Ba": 14.76, "O": 61.17, "Si": 20.58, "Y": 3.5}, "method": "One cell of this glass, which learned potentials quenched from the melt and DFT then relaxed. One cell's values scatter about the glass's. Springs kept the hot anions from pairing. So fast a quench leaves more disorder than a real glass has, and the composition may really crystallise or unmix. VASP then calculated the cells in r²SCAN+rVV10 at one k-point, without spin. A cell counts as relaxed if no force is over 0.15 eV/Å. A learned potential proposes how the ions follow a strain or a field, and directions in which it slides are pinned. That can leave one cell's modulus a fifth too high. The moduli are Voigt's averages, an upper bound. Neighbours are counted within 1.32 times the cation's usual distance to its three nearest anions, and their means are over the cations. The mean bond length averages each kind of bond's median. The formation energy is from the elements' crystals and molecules, whose runs had their own cutoff and k-meshes, with no correction. The electrons' responses are plain r²SCAN's. The spectrum is of independent electrons on a finer mesh, with the empty bands raised by HSE06's shift. Tauc's line is fitted where α is 30,000 to 200,000 per cm, and no gap is given where it ends well below the cells' lowest transitions. The index is at 633 nm, from ε∞ in a finite field, with that spectrum's dispersion.", "check_against_measurements": {"summary": "Against measurements on dense films and bulk glasses of oxides and oxynitrides, this method's mean error, and its root-mean-square error in a change, were: density 1% low and 5% (45 cases); Young's modulus 18% low and 21% (29 cases); index 1% high and 3% (34 cases); dielectric constant κ 3% low and 37% (76 cases); Tauc gap 13% low and 23% (31 cases, and 1 with no value). Over amorphous materials of all sorts, they were 1% high and 2% for 50 bond lengths, and 1% high and 13% for 53 coordination numbers. No formation energy or thermal conductivity was compared.", "properties": {"density": {"bar": "met", "least_change_taken_as_resolved": "12%"}, "Young's modulus": {"bar": "missed, with an error in a change of 21% (23% among films), against a bar of 11% and 64% for predicting no change", "least_change_taken_as_resolved": "26%"}, "refractive index": {"bar": "missed, with an error in a change of 4.1% among films, against a bar of 3.5% and 19% for predicting no change", "least_change_taken_as_resolved": "7%"}, "dielectric constant κ": {"bar": "missed, with an error in a change of 37% (45% among films), against a bar of 15% and 90% for predicting no change", "least_change_taken_as_resolved": "57%"}, "Tauc gap": {"bar": "missed, with an error in a change of 23%, against a bar of 9% and 39% for predicting no change", "least_change_taken_as_resolved": "26%"}, "mean bond length": {"bar": "missed, with an error in a change of 2.7% among films, against a bar of 2% and 22% for predicting no change", "least_change_taken_as_resolved": "4%"}, "mean coordination number": {"bar": "missed, with an error in a change of 13% (15% among films), against a bar of 10% and 69% for predicting no change", "least_change_taken_as_resolved": "17%"}}}, "atoms_in_the_cell": {"Ba": 15, "O": 60, "Si": 21, "Y": 2}, "density_g_per_cm3": 4.087, "youngs_modulus_gpa": 57.85, "mean_coordination": 5.395, "mean_bond_length_angstrom": 2.287, "formation_energy_ev_per_atom": -3.22, "static_dielectric_constant": 10.353, "refractive_index": 1.678, "tauc_gap_ev": 6.022, "bulk_modulus_gpa": 56.482, "shear_modulus_gpa": 21.76, "electronic_dielectric_constant": 2.767, "hse06_gap_between_levels_at_gamma_ev": 5.533, "failures": [], "structure_from_the_learned_potential": {"cubic_cell_side_angstrom": 11.631, "positions_angstrom": {"Ba": [[4.006, 4.64, 9.581], [9.33, 9.567, 8.188], [8.348, 3.25, 5.432], [0.8, 0.607, 4.663], [2.889, 11.292, 9.169], [9.925, 9.883, 3.669], [5.373, 8.095, 8.717], [7.772, 8.349, 0.487], [11.353, 11.363, 11.467], [4.069, 5.19, 2.58], [11.365, 6.084, 9.374], [10.785, 6.211, 2.573], [6.209, 11.139, 3.416], [9.454, 2.663, 9.692], [1.977, 7.261, 6.226]], "O": [[2.763, 2.724, 8.018], [2.7, 5.134, 4.805], [0.66, 1.423, 7.307], [3.738, 0.834, 0.994], [3.413, 7.491, 0.453], [2.339, 6.412, 9.835], [10.555, 11.341, 6.276], [6.878, 10.022, 9.799], [10.962, 7.66, 7.21], [2.11, 10.591, 0.036], [7.846, 7.451, 8.087], [10.295, 9.153, 10.571], [0.311, 3.554, 9.044], [1.746, 2.233, 1.796], [6.917, 0.992, 1.461], [8.603, 3.401, 2.615], [9.396, 5.574, 6.91], [5.421, 7.537, 2.176], [3.187, 8.894, 9.858], [4.397, 9.901, 1.36], [10.537, 0.297, 8.943], [10.288, 6.759, 0.013], [4.914, 3.603, 6.692], [6.908, 0.499, 8.145], [1.262, 9.527, 4.603], [6.309, 6.256, 10.584], [10.158, 1.27, 3.286], [11.022, 3.388, 1.82], [1.775, 1.551, 10.825], [3.681, 3.238, 0.205], [3.586, 9.375, 7.054], [2.99, 8.319, 2.909], [7.767, 0.75, 10.652], [2.344, 10.919, 2.638], [10.922, 8.776, 1.574], [8.215, 4.684, 0.244], [2.844, 2.504, 5.416], [5.838, 5.4, 4.875], [6.872, 5.056, 7.232], [1.486, 4.95, 2.005], [1.017, 3.97, 6.554], [6.171, 3.888, 1.675], [9.085, 7.579, 5.127], [9.4, 1.682, 0.731], [7.635, 9.166, 3.151], [4.401, 6.085, 7.247], [3.869, 10.241, 4.551], [6.489, 3.588, 10.267], [11.329, 6.158, 5.075], [5.221, 0.589, 10.188], [7.894, 5.908, 2.57], [9.746, 2.14, 7.197], [0.932, 8.041, 11.197], [5.414, 8.258, 5.365], [8.823, 10.758, 0.995], [5.845, 10.592, 6.288], [8.432, 5.154, 9.328], [4.503, 1.046, 7.018], [6.749, 1.28, 5.537], [0.859, 3.28, 3.989]], "Si": [[1.853, 3.871, 5.156], [8.194, 0.51, 0.62], [4.113, 8.29, 1.683], [10.219, 6.807, 6.03], [1.089, 2.93, 7.83], [8.099, 5.917, 7.872], [9.802, 2.36, 2.192], [6.069, 0.513, 6.739], [2.467, 7.768, 10.716], [11.002, 8.207, 0.056], [7.642, 4.52, 1.798], [10.676, 0.838, 7.418], [3.796, 2.477, 6.747], [2.637, 2.02, 0.42], [5.41, 5.181, 6.405], [7.266, 4.99, 10.548], [0.934, 3.528, 2.345], [2.551, 9.677, 3.71], [4.627, 9.543, 5.871], [3.117, 10.945, 1.167], [6.616, 11.588, 9.699]], "Y": [[6.972, 7.36, 4.097], [5.653, 2.218, 0.152]]}}, "structure_relaxed_by_dft": {"cubic_cell_side_angstrom": 11.545, "positions_angstrom": {"Ba": [[4.023, 4.157, 9.599], [9.76, 9.302, 8.112], [8.122, 3.453, 5.158], [1.14, 0.866, 4.423], [2.892, 11.066, 9.067], [9.959, 9.97, 3.751], [5.444, 8.06, 8.909], [7.894, 8.072, 0.817], [11.416, 0.007, 11.252], [4.018, 4.726, 3.17], [11.458, 5.056, 10.809], [0.394, 7.067, 2.758], [6.058, 11.074, 3.38], [8.884, 2.534, 8.991], [2.083, 7.233, 7.197]], "O": [[2.527, 2.914, 7.705], [1.875, 5.634, 4.675], [0.594, 1.409, 7.015], [3.862, 0.763, 1.155], [3.734, 7.297, 0.296], [2.248, 5.924, 10.004], [10.621, 11.064, 6.023], [5.522, 10.565, 9.381], [11.075, 7.326, 6.948], [2.285, 10.497, 11.518], [7.914, 7.478, 8.173], [11.222, 9.249, 10.179], [0.036, 3.287, 8.904], [1.882, 2.257, 2.101], [6.954, 0.661, 1.344], [8.763, 3.183, 2.523], [9.167, 5.475, 6.862], [5.44, 7.301, 2.379], [2.841, 8.426, 9.581], [4.5, 9.666, 1.351], [10.287, 0.327, 8.595], [10.183, 7.167, 0.085], [4.866, 3.582, 6.814], [6.594, 1.006, 7.911], [1.18, 9.187, 4.383], [6.53, 6.409, 10.714], [10.324, 0.957, 2.785], [11.049, 3.067, 1.311], [1.914, 1.785, 10.99], [3.852, 3.274, 0.674], [3.623, 9.367, 7.133], [2.936, 8.091, 2.713], [7.324, 0.837, 10.363], [2.486, 10.711, 2.645], [11.104, 9.258, 1.385], [8.357, 4.898, 0.511], [3.0, 2.701, 5.006], [5.871, 5.375, 5.149], [6.794, 5.024, 7.621], [1.351, 4.887, 1.693], [0.575, 4.013, 6.427], [6.33, 3.829, 1.945], [9.095, 7.569, 5.138], [9.194, 1.549, 0.4], [7.614, 9.151, 3.206], [4.369, 6.028, 7.486], [3.877, 9.804, 4.544], [6.654, 3.708, 10.463], [10.794, 5.583, 4.855], [4.87, 1.527, 9.96], [8.0, 5.677, 3.033], [9.588, 1.977, 6.611], [1.161, 7.596, 0.12], [5.625, 8.183, 5.726], [8.697, 10.442, 0.078], [5.755, 10.701, 6.136], [8.593, 5.208, 9.47], [4.202, 1.105, 6.792], [6.444, 1.49, 5.24], [0.388, 3.51, 3.81]], "Si": [[0.637, 4.683, 4.974], [8.049, 0.312, 0.217], [4.229, 8.031, 1.656], [10.057, 6.584, 5.97], [0.864, 2.93, 7.608], [8.11, 5.921, 8.04], [9.8, 2.123, 1.844], [5.799, 0.751, 6.489], [2.485, 7.364, 10.718], [11.235, 8.402, 0.001], [7.806, 4.473, 2.01], [10.562, 0.758, 7.049], [3.607, 2.612, 6.465], [2.807, 2.04, 0.715], [5.42, 5.14, 6.676], [7.429, 5.106, 10.696], [0.806, 3.502, 2.216], [2.563, 9.4, 3.658], [4.688, 9.445, 5.961], [3.247, 10.759, 1.17], [6.002, 0.527, 9.394]], "Y": [[6.998, 7.333, 4.237], [5.804, 2.311, 0.393]]}}, "run_times": ["melt and quench on the learned potential PET-MAD-S 1.6 (with VASP's single points, to correct its pressure), 6 runs (98 to 103 atoms): 4,387 to 6,146 s each on 4 vCPUs (AMD EPYC, Intel Xeon).", "r²SCAN+rVV10 relaxation in VASP, 6 runs (98 to 103 atoms): 781 to 2,326 s each on 16 vCPUs (AMD EPYC, Intel Xeon).", "r²SCAN response to a field in VASP, 4 runs (98 to 103 atoms): 1,002 to 2,600 s each on 16 vCPUs (AMD EPYC, Intel Xeon).", "r²SCAN+rVV10 force constants in VASP, 4 runs (98 to 103 atoms): 549 to 918 s each on 16 vCPUs (AMD EPYC).", "r²SCAN+rVV10 elastic constants in VASP, 5 runs (98 to 103 atoms): 1,141 to 1,576 s each on 16 vCPUs (AMD EPYC).", "HSE06 levels in VASP, 4 runs (98 to 103 atoms): 192 to 319 s each on 16 vCPUs (AMD EPYC, Intel Xeon).", "r²SCAN optical spectrum in VASP, 4 runs (98 to 103 atoms): 652 to 1,173 s each on 16 vCPUs (AMD EPYC).", "r²SCAN+rVV10 elastic constants in VASP, with no result: 1,706 s on 16 vCPUs (AMD EPYC)."]}